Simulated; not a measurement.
{"formula": "ZrGa2", "space_group": "Cmmm", "property": "electron–phonon coupling and superconductivity", "method": {"name": "Harmonic phonons and their coupling to the electrons by linear response in r²SCAN, without spin–orbit coupling, and then the isotropic Eliashberg equations, with an assumed μ* of 0.13, the conventional value (arXiv:cond-mat/9604124), which we take at the phonons' root mean square energy", "program": "dft", "known_error": "In our tests on 39 superconductors it gave 0.3 to 5.5 times the measured transition temperature, and typically 1.3 times, on 20 its λ was typically 1.5 times the value inferred from experiment, and a few metals that hardly superconduct, or don't, got transitions of up to 12 K."}, "notes": ["The mesh of phonons stands for a supercell 12 Å wide. The electrons' smearing of 0.4 eV, with which the phonons were calculated, can hide a weak charge-density wave. For the sums over the Fermi surface, the phonons and their coupling were interpolated onto a much denser mesh.", "A transition temperature of zero means that none was found down to 0.1 K.", "The remaining notes are on the crystal's structure and ground state.", "A real form can lie above another if it is made at high pressure or temperature. DFT can also misrank two forms, as r²SCAN puts rutile above anatase, and hcp Co above bcc."], "caution": "Some of these results are doubtful; see the notes after them.", "structure": {"cell": {"a": 3.98, "b": 12.92, "c": 4.131}, "sites": [["Zr", "4i", 0, 0.3506, 0], ["Ga", "2a", 0, 0, 0], ["Ga", "2c", 0.5, 0, 0.5], ["Ga", "4j", 0, 0.1789, 0.5]], "relaxed_in": "r²SCAN", "starting_structure": "a measured one from the Crystallography Open Database"}, "values": {"electron_phonon_coupling_lambda": 0.31, "lambda_by_the_element_that_moves": {"Zr": 0.1, "Ga": 0.21}, "three_lowest_branches_share_of_lambda_percent": 24, "most_strongly_coupled_share_of_the_zone_that_gives_half_of_lambda_percent": 44, "superconducting_temperature_K": 0.0, "superconducting_temperature_at_other_mu_star_K": {"0.10": 0.11, "0.16": 0}, "superconducting_temperature_anisotropic_K": 0.0, "sommerfeld_coefficient_with_phonon_enhancement_mJ_per_K2_per_mol_of_formula_units": 2.8, "states_of_both_spins_at_fermi_level_per_eV_per_atom": 0.3, "plasma_energy_eV": 4.2, "root_mean_square_fermi_speed_1e6_m_per_s": 0.63, "coupling_weighted_logarithmic_mean_phonon_energy_meV": 17, "coupling_weighted_root_mean_square_phonon_energy_meV": 19, "lambda_times_mean_square_phonon_energy_meV2": 110, "phonon_energy_below_which_half_of_lambda_lies_meV": 17, "highest_phonon_energy_meV": 32}, "ground_state": {"method": "r²SCAN", "program": "dft", "energy_above_hull_meV_per_atom": 26, "magnetic_order": "none"}, "notes_on_the_results": {"notes": ["With an eighth of the points on the mesh for the Fermi surface, λ comes out within 1%. The full mesh's density of states is within 3% of the converged one. The phonons' own mesh wasn't refined. The phonons were calculated directly at none of the wavevectors that would double the primitive cell, so an instability there could be missed.", "The remaining notes are on the crystal's structure and ground state.", "The crystal lies 26 meV per atom above another structure of this formula, one from our own calculations in space group Imma."]}, "run_times": {"this_property": ["r²SCAN single point, 2 runs (6 atoms): 5 s (120 k-points) and 14 s (864 k-points) on 4 vCPUs (AMD EPYC).", "r²SCAN relaxation (6 atoms, 400 k-points, 4 steps): 19 s on 4 vCPUs (AMD EPYC).", "r²SCAN DFPT electron–phonon coupling with its ground state, Boltzmann resistivity and Eliashberg equations (6 atoms, 405 k-points, 15-point q-mesh, 7,680-point fine k- and q-mesh): 18 min on 60 vCPUs (Intel Xeon).", "Together these used 18 vCPU-hours."]}}